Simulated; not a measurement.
{"formula": "Li4Co3Fe(PO4)4", "space_group": "Pm", "property": "electric field gradients and quadrupole couplings", "method": {"name": "r²SCAN+U (U = 2.3 eV on Co and 2.5 eV on Fe)", "program": "dft", "known_error": "In our tests on 74 crystals, none a known magnet or with a U, 83 quadrupole couplings lay typically 10% from the measured ones, but small ones can be far off, and in four salts with nearly degenerate d orbitals Fe's Mössbauer splittings were mostly 1.6 to 3 times too large."}, "notes": ["The gradients are for atoms at rest. Vzz is the tensor's principal value of largest size. A coupling is the size of eQVzz/h, for the isotope's tabulated quadrupole moment Q (Stone, IAEA, INDC(NDS)-0833, 2021). A site's number counts its element's sites in the structure's order.", "The gradients are those of the magnetic state, whose order, uneven filling of the orbitals or slight distortion can give a site a gradient or an asymmetry that the structure's symmetry forbids. Where it makes a site's atoms differ, the largest is given. An NQR line leaves out the hyperfine field of that order, which would split it.", "The remaining notes are on the crystal's structure and ground state.", "In our tests on oxides, the gap in r²SCAN with a U missed measured ones by 0.5 eV on average, and was about as often too wide as too narrow.", "r²SCAN+U can choose the wrong magnetic order, or give one to a crystal that really has none."], "caution": "The crystal's structure or ground state is in some doubt; see the notes after the results.", "values": {"sites": {"Li1": {"Vzz_1e21_V_per_m2": -0.083, "asymmetry": 0.46, "isotope": "7Li", "quadrupole_coupling_size_MHz": 0.08, "highest_NQR_line_MHz": 0.042}, "Li2": {"Vzz_1e21_V_per_m2": -0.08, "asymmetry": 0.56, "isotope": "7Li", "quadrupole_coupling_size_MHz": 0.077, "highest_NQR_line_MHz": 0.04}, "Co1": {"Vzz_1e21_V_per_m2": 10.4, "asymmetry": 0.47, "Vzz_axis": "at 60° to its shortest bond (to O)", "isotope": "59Co", "quadrupole_coupling_size_MHz": 105, "highest_NQR_line_MHz": 22.1}, "Co2": {"Vzz_1e21_V_per_m2": 10.2, "asymmetry": 0.48, "Vzz_axis": "at 61° to its shortest bond (to O)", "isotope": "59Co", "quadrupole_coupling_size_MHz": 104, "highest_NQR_line_MHz": 21.8}, "Co3": {"Vzz_1e21_V_per_m2": 10.2, "asymmetry": 0.48, "Vzz_axis": "at 61° to its shortest bond (to O)", "isotope": "59Co", "quadrupole_coupling_size_MHz": 104, "highest_NQR_line_MHz": 21.8}, "Fe": {"Vzz_1e21_V_per_m2": 17.1, "asymmetry": 0.38}, "P1": {"Vzz_1e21_V_per_m2": -1.74, "asymmetry": 0.51}, "P2": {"Vzz_1e21_V_per_m2": -1.65, "asymmetry": 0.37}, "P3": {"Vzz_1e21_V_per_m2": -1.58, "asymmetry": 0.34}, "P4": {"Vzz_1e21_V_per_m2": -1.67, "asymmetry": 0.54}, "O1": {"Vzz_1e21_V_per_m2": 8.55, "asymmetry": 0.37, "isotope": "17O", "quadrupole_coupling_size_MHz": 5.29, "highest_NQR_line_MHz": 1.55}, "O2": {"Vzz_1e21_V_per_m2": 8.5, "asymmetry": 0.37, "isotope": "17O", "quadrupole_coupling_size_MHz": 5.26, "highest_NQR_line_MHz": 1.54}, "O3": {"Vzz_1e21_V_per_m2": 8.67, "asymmetry": 0.4, "isotope": "17O", "quadrupole_coupling_size_MHz": 5.37, "highest_NQR_line_MHz": 1.56}, "O4": {"Vzz_1e21_V_per_m2": 8.78, "asymmetry": 0.41, "isotope": "17O", "quadrupole_coupling_size_MHz": 5.43, "highest_NQR_line_MHz": 1.58}, "O5": {"Vzz_1e21_V_per_m2": 8.67, "asymmetry": 0.41, "isotope": "17O", "quadrupole_coupling_size_MHz": 5.37, "highest_NQR_line_MHz": 1.56}, "O6": {"Vzz_1e21_V_per_m2": 8.35, "asymmetry": 0.3, "isotope": "17O", "quadrupole_coupling_size_MHz": 5.17, "highest_NQR_line_MHz": 1.52}, "O7": {"Vzz_1e21_V_per_m2": 8.49, "asymmetry": 0.37, "isotope": "17O", "quadrupole_coupling_size_MHz": 5.25, "highest_NQR_line_MHz": 1.54}, "O8": {"Vzz_1e21_V_per_m2": 8.37, "asymmetry": 0.29, "isotope": "17O", "quadrupole_coupling_size_MHz": 5.18, "highest_NQR_line_MHz": 1.53}, "O9": {"Vzz_1e21_V_per_m2": 8.41, "asymmetry": 0.45, "isotope": "17O", "quadrupole_coupling_size_MHz": 5.2, "highest_NQR_line_MHz": 1.5}, "O10": {"Vzz_1e21_V_per_m2": 8.19, "asymmetry": 0.52, "isotope": "17O", "quadrupole_coupling_size_MHz": 5.07, "highest_NQR_line_MHz": 1.45}, "O11": {"Vzz_1e21_V_per_m2": 8.04, "asymmetry": 0.48, "isotope": "17O", "quadrupole_coupling_size_MHz": 4.98, "highest_NQR_line_MHz": 1.43}, "O12": {"Vzz_1e21_V_per_m2": 8.19, "asymmetry": 0.52, "isotope": "17O", "quadrupole_coupling_size_MHz": 5.07, "highest_NQR_line_MHz": 1.45}}}, "structure": {"cell": {"a": 4.7, "b": 5.948, "c": 10.211, "beta": 90.08}, "sites": [["Li", "2c", 0, 0.2509, 0], ["Li", "2c", 0.5008, 0.2506, 0.4963], ["Co", "1a", 0.0202, 0, 0.7163], ["Co", "1a", 0.4794, 0, 0.2179], ["Co", "1b", 0.9798, 0.5, 0.2803], ["Fe", "1b", 0.5289, 0.5, 0.7786], ["P", "1a", 0.5825, 0, 0.9045], ["P", "1a", 0.9169, 0, 0.4033], ["P", "1b", 0.0859, 0.5, 0.5917], ["P", "1b", 0.4162, 0.5, 0.0949], ["O", "1a", 0.2404, 0, 0.4004], ["O", "1a", 0.2591, 0, 0.9005], ["O", "1a", 0.706, 0, 0.0444], ["O", "1a", 0.793, 0, 0.5432], ["O", "1b", 0.2118, 0.5, 0.4521], ["O", "1b", 0.2921, 0.5, 0.9551], ["O", "1b", 0.74, 0.5, 0.0978], ["O", "1b", 0.7619, 0.5, 0.592], ["O", "2c", 0.2199, 0.2938, 0.663], ["O", "2c", 0.2792, 0.2945, 0.166], ["O", "2c", 0.7202, 0.2043, 0.8331], ["O", "2c", 0.7793, 0.2052, 0.3322]], "relaxed_in": "r²SCAN+U (U = 2.3 eV on Co and 2.5 eV on Fe)", "starting_structure": "a calculated one from the Materials Project"}, "ground_state": {"method": "r²SCAN+U", "program": "dft", "energy_above_hull_meV_per_atom": 1, "magnetic_order": "ferrimagnetic"}, "notes_on_the_results": {"notes": ["By Löwdin's projections, Co1's d orbitals hold 7.21 electrons, and dxy + dx²−y² − (dxz + dyz)/2 − dz² is +0.31, with z along the axis of Vzz; Co2's d orbitals hold 7.21 electrons, and dxy + dx²−y² − (dxz + dyz)/2 − dz² is +0.31, with z along the axis of Vzz; Co3's d orbitals hold 7.21 electrons, and dxy + dx²−y² − (dxz + dyz)/2 − dz² is +0.31, with z along the axis of Vzz. These counts move charge from anions to cations, so they compare only between sites with like neighbours, and to about 0.03 electron. A positive imbalance makes Vzz more positive, but uneven p orbitals, which aren't counted, often outweigh it.", "The remaining notes are on the crystal's structure and ground state.", "The electrons with a U may settle in several states, and this is the lowest that a search found in this cell."]}, "run_times": {"this_property": ["r²SCAN+U single point with electric field gradients (28 atoms, 140 k-points, spin-polarised): 80 s on 16 vCPUs (Intel Xeon).", "r²SCAN+U single point (28 atoms, 140 k-points, spin-polarised): 46 s on 16 vCPUs (AMD EPYC).", "Together these used 34 vCPU-minutes."]}}